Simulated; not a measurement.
{"film": "amorphous In–Ga–Zn oxide (In:Ga:Zn = 2:2:1)", "defect": "a proton", "series": "Protons in whole cells of amorphous In–Ga–Zn oxides, from film to film", "method": "Plane-wave PAW DFT in our DFT code, at the one k-point (¼, ¼, ¼) and at the film's own fixed lattice. r²SCAN found the structures, with the middle of a smooth cutoff at 330 eV in the searches and then at 540 eV. HSE06, DD-PBE0 and HISS are single points at those structures, at 510 eV. DD-PBE0 has 1/ε∞ = 0.278 of exact exchange, by the film's calculated ε∞, and HISS is a double range-separated hybrid. An even number of electrons was relaxed without spin, and then tested for a lower magnetic state in r²SCAN, but not in the hybrids. \"HSE06, relaxed\" has each structure converged again in HSE06. The search alone was at the k-point (½, ½, ½). A site is named by the metals about its O in the perfect film. The proton was relaxed from three starts on every O, and from more on the lower ones, with no anneal of the film. The hydride was relaxed in holes throughout the cell, and again about the lowest. A minimum or a hop wasn't kept if its atoms that move over 0.5 Å are 20 or more, and form a chain across the cell, and so join their own images. A glass can relax for good when it's disturbed. So at low or limiting minima the defect was undone and the film relaxed, and any gain of over 0.05 eV was added back there, and at each minimum that is nearer to that film than to the first. That test can miss a gain, so a low site may still owe some of its depth to one. It can also find a gain that a form hadn't taken, which puts that form too high. At −1, H was also searched throughout the cell as a hydroxyl beside two electrons that metals trap, mostly by drawing two metals together as the O between them made way. That search was at (¼, ¼, ¼), and passed over any form whose undoing left the glass itself lower. Each such form has its own correction for images. It had no hops, so how fast it arises is unknown. Hops between those minima were then tried in rounds, the likeliest to carry the flow first, by nudged elastic bands or from guessed saddles, and each saddle was converged and relaxed down both sides. It gets the lesser of their gains, and lies no lower than either. A converged elastic band also joins its own ends, at its top, and a low one that failed to was run longer, with twice the images. A band can step over a narrow saddle or a gain, or pass through a minimum or a hop that spans the cell, and so may join its ends too low. The search paired only minima whose O lie within 3.5 Å in the perfect film, and tried at most two hops between two O. But the film can shift two O together, so a last stage also allowed pairs whose O lie further apart, and any hop that was guessed to be low. It tried those that were likely to lower the way across, in up to six rounds. The long-range barrier is the top of the lowest way that was found from a site to its own periodic image, over the cell's lowest site, without the zero-point energy. The diffusivity D is that of one defect in equilibrium on the whole periodic network, as the mean of three axes. The search aims at the lowest way in any direction, so D is often that of one channel, which repeats from cell to cell. Rates are from harmonic transition-state theory with quantum modes and no thermal expansion, times Skodje and Truhlar's tunnelling factor for a parabolic barrier. A prefactor is one saddle's rate divided by exp(−barrier/kT), so it includes the zero-point energy, which the barrier leaves out. Every method's rate has r²SCAN's prefactor, in which any other mode within 15 cm⁻¹ of zero counts as 15. The modes are the whole cell's, at the search's settings. A site's share of the time includes its vibrations' free energy, and a rate from the lowest site counts only for that site's share. Only the sites and saddles that matter most were converged at 540 eV, and have their own hybrids and modes. The rest keep the search's energies, moved as those moved on average, though a hybrid can reorder them by a few tenths of an eV. A linear fit of ours, of the hybrids' energies to interatomic distances, then picked any further minima of charge +1 that a hybrid might put under the lowest, and up to three of those were converged too. One was passed over if it lay in another relaxed film, or if its own or a neighbour's undoing showed a gain in r²SCAN, or by that fit one of over half its depth in a hybrid. No value is the fit's. It also picked saddles to converge, where their assumed heights made a hybrid's way across seem too low or too high. A step's free energy is never taken as lower than that of either end. Where unconverged minima more than halved D in that way, the weightiest were converged too. A missed hop would make D too low, and a missed deeper site too high. A real film also has rarer and deeper sites than one cell, and other defects that trap, so fewer defects should move more slowly there. A formation energy has the Fermi level at the same method's conduction edge, with the atoms at rest, counts O from ½O₂ and H from ½H₂, and has Kumagai and Oba's correction for a charge's images, as the mean over the cell's converged structures at that charge. The level is the Fermi level at which the lowest forms that were found at the two charges tie, wherever they lie in the cell. It's counted from that edge, so one in the gap is negative. D at the edge is for the Fermi level at the conduction edge, if the proton freely becomes the cell's lowest hydride or, where that was searched, its lowest hydroxyl beside two trapped electrons, which are assumed not to move. It counts H's own three modes in each. A hydride can in fact hop, which may raise it by several decades where the (+1/−1) level is in the gap, while a lower form at −1 would lower it. In, Ga and Zn count as bonded to O within 2.65, 2.35 and 2.5 Å, and to H within 2.45, 2.2 and 2.25. A bond to O is broken or made if it passes that by 0.15 Å on both sides. Each quantity is over those cells that have it.", "film's_making": "The film is modelled by 8 cubic, periodic and stoichiometric cells of 168 atoms, with no surface and no hydrogen of their own. A learned potential cooled each from a melt, at 10 K/ps from 1,900 to 700 K, at no pressure. r²SCAN relaxed the cells to zero pressure, though a cube keeps a shear stress of about 1 GPa, and aged them: it put a vacancy (neutral, and +2) or a proton at each O, or a hydride beside each metal atom, relaxed, undid that and relaxed again, and kept any form that was over 0.04 eV lower with no O–O or metal–metal bond. A wider search can still find lower ones. A sputtered or ALD film isn't made so, and its structure may differ.", "known_errors": {"sites": "In six cells of different compositions, r²SCAN's search for the proton went on with more starts at every O and about 70% more hops, which lowered the lowest site in one, by 0.06 eV. An anneal by a learned potential, of 32 ps at up to 900 K, then led to a deeper site in two, by 0.12 and 0.18 eV (9 and 15% of the long-range barrier), or in all six, by up to 0.5, if changes that span the cell count. None of those cells was of lowered density. Some of a site's depth in a hybrid may be a gain of the film's that r²SCAN lacks. The remaining tests were of defects at single sites in such films. Forms in five compositions were relaxed again in cells eight times as large, in r²SCAN at the lower cutoff and with no new search. Some bare vacancies then gave their electrons to the band, and fell by 0.4 to 1.5 eV (30% of r²SCAN's gap or more), so the small cell can hold forms that a film wouldn't. They were all three neutral ones whose filled level lay within 0.3 eV of the conduction edge, three of 13 from there to 0.7, and seven of nine at +1 within 0.6, but none of 13 deeper forms. With electrons kept at the defect, 39 levels moved by 0.05 eV (root mean square; 4% of that gap), and 81 formation energies by 0.06, but 20 others, in which more than five atoms move over 0.5 Å, by 0.18 (15%). At the same structures, 16 r²SCAN levels differed in VASP by 0.04 eV, and 40 formation energies by 0.07 (root mean squares; 3 and 5% of the gap). From each method's conduction edge, 29 levels lay on average 0.57 eV higher in r²SCAN than in the RPA with G₀W₀'s edge, and 0.40 higher in HSE06 (19 and 14% of G₀W₀'s gap). DD-PBE0's and HISS's differed from the RPA's by 2 and 5% of it (root mean squares), though their gaps are 17% wider. Those tests were made before the hydroxyl was searched at −1. With about twice the starts its energy stayed within 0.05 eV at 17 of 24 sites, fell at six, by up to 0.3 eV (about 25% of r²SCAN's gap), and rose at one, by 0.4. A site then also starts from the whole cell's other minima, which lowered about one in eight, by a median of 0.3 eV and up to 1.2. Others may be missed by as much. In cells eight times as large, 20 forms with two electrons trapped beside one H were relaxed again too. Five of the nine whose filled level lay over r²SCAN's conduction edge or within 0.3 eV of it gave them to the band, but none of 11 deeper ones. With their electrons kept, their levels moved by 0.05 eV (root mean square; 3% of r²SCAN's gap). With the hydroxyl, 13 r²SCAN levels differed in VASP by 0.02 eV (2% of the gap), and 11 lay on average 0.57 eV over the RPA's, HSE06's 0.36 over, DD-PBE0's 0.04 under and HISS's 0.06 over (19, 12, 1 and 2% of G₀W₀'s gap). The correction for images puts its whole charge at the H, which by a model of two point charges lowers its level by about 0.02 eV.", "diffusion": "In six cells of different compositions, r²SCAN's search went on with more starts at every O and about 70% more hops, but within its limits on which minima it pairs. That moved the barrier by at most 0.04 eV (3%), and D at 300 °C by at most 0.4 of a decade. An anneal by a learned potential, of 32 ps at up to 900 K, then led to a deeper site in two, by 0.12 and 0.18 eV (9 and 15% of the barrier, and about a decade in D), or in all six, by up to 0.5, if changes that span the cell count. In 14 cells the lowest site and the two weightiest saddles were converged again in a cell eight times as large, in r²SCAN at the lower cutoff and with no new search. The heights of 27 saddles moved by 0.12 eV (root mean square; 9% of the mean barrier), and by up to 0.3, while 1 didn't converge. None of those cells was of lowered density. Some of a site's depth in a hybrid may be a gain of the film's that r²SCAN lacks. The remaining tests were of single hops in such films. At the full cutoff and with opposite finite differences, 12 hops' r²SCAN prefactors moved by 0.08 of a decade (root mean square; 20%), but the harmonic approximation itself wasn't tested. At the same structures, 31 r²SCAN barriers differed in VASP by 0.05 eV (root mean square; 6%). Against the RPA at the same structures, 36 barriers of defects with H were on average 12% lower in r²SCAN, and 7 to 8% in HSE06 and DD-PBE0, while HISS's scattered by 12%. For 24 of bare vacancies, the root mean square difference was 5% in HSE06 and DD-PBE0, 10% in r²SCAN and 14% in HISS."}, "lab_check": {"sites": "We found no measured thermodynamic level or formation energy of this defect in an amorphous film, so those and their trends with composition are unchecked. r²SCAN and HSE06 make H a shallow donor in crystalline ZnO, In₂O₃ and β-Ga₂O₃, as H or muonium is observed to be, while DD-PBE0 and HISS put its (+1/−1) level 0.3 eV under β-Ga₂O₃'s conduction edge. In dense amorphous InGaZnO₄ each method makes the lowest H⁺ stabler than the lowest H⁻ up to the conduction edge, in all eight cells, and in HSE06 no neutral atom was stable at any of 58 sites, as measured carriers and muons imply. A hydroxyl beside two trapped electrons, which was searched after that check, is stabler than the cell's lowest H⁺ at the edge in one of them in DD-PBE0 and HISS, and in none in r²SCAN or HSE06. With no bar set, H⁻'s filled level there (at the 50 or so sites where it stood out from the valence band) was on average 27% shallower in HSE06 than a measured state that grows with H but may be OH's, and 3 to 6% deeper in HISS and DD-PBE0. Five of hydrogen's harmonic wavenumbers in crystalline ZnO and In₂O₃ were 5.3% from measured ones in r²SCAN (root mean square, with the stretches' anharmonicity taken out), which just misses our bar of 5%. HSE06's gap of amorphous InGaZnO₄ is 21% under measured ones, and DD-PBE0's and HISS's are 8 to 9% over.", "diffusion": "For H⁺ in crystalline In₂O₃, HSE06's diffusivity at 450 °C was 6 times the measured one, within our bar of 30 times, but its activation energy was 44% (0.21 eV) too high, which misses our bar of 25%. In amorphous InGaZnO₄, HSE06's diffusivity (a geometric mean of eight cells) was off from four measured ones by a factor of 12 (from the logarithms' root mean square), within the bar of 30, being about 12 times too low at 100 °C and 19 times too high at 400. Its activation energy was 54% (0.44 eV) over the slope through those four, which misses the bar of 25%, and the other methods' were 46 to 68% over. The search was widened after the first comparison, in which HSE06 had a factor of 14 and 61%. The four are from one study, by way of a later paper's figure, of films rich in H whose ratio we took to be 1:1:1, and don't lie on one line: deuterium's slope up to 200 °C is 0.89 eV, and H's from 300 °C is 1.29. In crystalline ZnO, where we set no bar as measured slopes disagree, HSE06's diffusivity at 300 °C was about 85 times two measured ones, which traps may lower. Models of films' anneals and transistors' drift that were built on like calculations have missed their tests against measurements."}, "density_g/cm³": 5.88, "cells": 8, "the level (+1/−1) between a cell's lowest forms, with H⁻ alone at −1, from the conduction edge, in eV": {"cells": 8, "mean": {"r²SCAN": 0.98, "HSE06": 0.83, "DD-PBE0": 0.42, "HISS": 0.48, "HSE06, relaxed": 0.79}, "standard_deviation": {"r²SCAN": 0.11, "HSE06": 0.11, "DD-PBE0": 0.12, "HISS": 0.12, "HSE06, relaxed": 0.12}, "least": {"r²SCAN": 0.81, "HSE06": 0.62, "DD-PBE0": 0.22, "HISS": 0.33, "HSE06, relaxed": 0.57}, "most": {"r²SCAN": 1.15, "HSE06": 0.98, "DD-PBE0": 0.58, "HISS": 0.68, "HSE06, relaxed": 0.94}}, "the level (+1/−1) between a cell's lowest forms, with the lower of H⁻ and a hydroxyl beside two trapped electrons, from the conduction edge, in eV": {"cells": 8, "mean": {"r²SCAN": 0.7, "HSE06": 0.54, "DD-PBE0": 0.15, "HISS": 0.25, "HSE06, relaxed": 0.48}, "standard_deviation": {"r²SCAN": 0.2, "HSE06": 0.23, "DD-PBE0": 0.24, "HISS": 0.21, "HSE06, relaxed": 0.22}, "least": {"r²SCAN": 0.26, "HSE06": 0.06, "DD-PBE0": -0.33, "HISS": -0.15, "HSE06, relaxed": 0.02}, "most": {"r²SCAN": 0.92, "HSE06": 0.8, "DD-PBE0": 0.45, "HISS": 0.51, "HSE06, relaxed": 0.75}, "note": "In 2 of those cells it rests on a trap that is shallow in r²SCAN, and half or more of such forms ionised in a larger cell."}, "a cell's lowest formation energy at charge +1, with the Fermi level at the conduction edge, in eV": {"cells": 8, "mean": {"r²SCAN": -1.25, "HSE06": -1.08, "DD-PBE0": -0.69, "HISS": -0.79, "HSE06, relaxed": -1.04}, "standard_deviation": {"r²SCAN": 0.11, "HSE06": 0.18, "DD-PBE0": 0.18, "HISS": 0.2, "HSE06, relaxed": 0.18}, "least": {"r²SCAN": -1.4, "HSE06": -1.35, "DD-PBE0": -0.97, "HISS": -1.13, "HSE06, relaxed": -1.31}, "most": {"r²SCAN": -1.1, "HSE06": -0.85, "DD-PBE0": -0.46, "HISS": -0.53, "HSE06, relaxed": -0.81}}, "a cell's lowest formation energy at charge −1 as H⁻, with the Fermi level at the conduction edge, in eV": {"cells": 8, "mean": {"r²SCAN": 0.72, "HSE06": 0.58, "DD-PBE0": 0.15, "HISS": 0.17, "HSE06, relaxed": 0.53}, "standard_deviation": {"r²SCAN": 0.24, "HSE06": 0.24, "DD-PBE0": 0.25, "HISS": 0.3, "HSE06, relaxed": 0.24}, "least": {"r²SCAN": 0.38, "HSE06": 0.2, "DD-PBE0": -0.23, "HISS": -0.3, "HSE06, relaxed": 0.16}, "most": {"r²SCAN": 1.06, "HSE06": 0.86, "DD-PBE0": 0.44, "HISS": 0.49, "HSE06, relaxed": 0.81}}, "the long-range barrier at charge +1, in eV": {"cells": 8, "mean": {"r²SCAN": 1.26, "HSE06": 1.29, "DD-PBE0": 1.32, "HISS": 1.39, "HSE06, relaxed": 1.29}, "standard_deviation": {"r²SCAN": 0.12, "HSE06": 0.15, "DD-PBE0": 0.16, "HISS": 0.2, "HSE06, relaxed": 0.15}, "least": {"r²SCAN": 1.05, "HSE06": 1.05, "DD-PBE0": 1.07, "HISS": 1.1, "HSE06, relaxed": 1.05}, "most": {"r²SCAN": 1.35, "HSE06": 1.52, "DD-PBE0": 1.56, "HISS": 1.76, "HSE06, relaxed": 1.51}}, "D's activation energy from 100 to 400 °C, in eV": {"cells": 8, "mean": {"r²SCAN": 1.14, "HSE06": 1.18, "DD-PBE0": 1.21, "HISS": 1.31, "HSE06, relaxed": 1.18}, "standard_deviation": {"r²SCAN": 0.11, "HSE06": 0.14, "DD-PBE0": 0.15, "HISS": 0.22, "HSE06, relaxed": 0.14}, "least": {"r²SCAN": 1.0, "HSE06": 1.0, "DD-PBE0": 1.0, "HISS": 1.03, "HSE06, relaxed": 1.01}, "most": {"r²SCAN": 1.28, "HSE06": 1.41, "DD-PBE0": 1.46, "HISS": 1.71, "HSE06, relaxed": 1.4}}, "the formation energy at charge +1 at the top of the lowest way of hops across a cell, with the Fermi level at the conduction edge, in eV": {"cells": 8, "mean": {"r²SCAN": 0.01, "HSE06": 0.21, "DD-PBE0": 0.63, "HISS": 0.6, "HSE06, relaxed": 0.25}, "standard_deviation": {"r²SCAN": 0.11, "HSE06": 0.11, "DD-PBE0": 0.1, "HISS": 0.07, "HSE06, relaxed": 0.11}, "least": {"r²SCAN": -0.09, "HSE06": 0.12, "DD-PBE0": 0.53, "HISS": 0.52, "HSE06, relaxed": 0.16}, "most": {"r²SCAN": 0.18, "HSE06": 0.42, "DD-PBE0": 0.82, "HISS": 0.69, "HSE06, relaxed": 0.46}}, "log10 of D, in cm²/s, at 100 °C": {"cells": 8, "mean": {"r²SCAN": -17.0, "HSE06": -17.5, "DD-PBE0": -17.7, "HISS": -18.9, "HSE06, relaxed": -17.5}, "standard_deviation": {"r²SCAN": 1.4, "HSE06": 1.6, "DD-PBE0": 1.7, "HISS": 2.4, "HSE06, relaxed": 1.6}}, "log10 of D, in cm²/s, at 200 °C": {"cells": 8, "mean": {"r²SCAN": -13.8, "HSE06": -14.1, "DD-PBE0": -14.2, "HISS": -15.2, "HSE06, relaxed": -14.1}, "standard_deviation": {"r²SCAN": 1.2, "HSE06": 1.2, "DD-PBE0": 1.3, "HISS": 1.8, "HSE06, relaxed": 1.2}}, "log10 of D, in cm²/s, at 300 °C": {"cells": 8, "mean": {"r²SCAN": -11.7, "HSE06": -11.9, "DD-PBE0": -12.0, "HISS": -12.8, "HSE06, relaxed": -11.9}, "standard_deviation": {"r²SCAN": 1.0, "HSE06": 1.0, "DD-PBE0": 1.0, "HISS": 1.4, "HSE06, relaxed": 1.0}}, "log10 of D, in cm²/s, at 400 °C": {"cells": 8, "mean": {"r²SCAN": -10.2, "HSE06": -10.4, "DD-PBE0": -10.4, "HISS": -11.0, "HSE06, relaxed": -10.4}, "standard_deviation": {"r²SCAN": 0.9, "HSE06": 0.8, "DD-PBE0": 0.9, "HISS": 1.2, "HSE06, relaxed": 0.8}}, "log10 of D at the edge, in cm²/s, at 100 °C": {"cells": 8, "mean": {"r²SCAN": -17.0, "HSE06": -17.5, "DD-PBE0": -18.7, "HISS": -19.4, "HSE06, relaxed": -17.5}, "standard_deviation": {"r²SCAN": 1.4, "HSE06": 1.6, "DD-PBE0": 3.6, "HISS": 3.0, "HSE06, relaxed": 1.6}}, "log10 of D at the edge, in cm²/s, at 200 °C": {"cells": 8, "mean": {"r²SCAN": -13.8, "HSE06": -14.1, "DD-PBE0": -15.0, "HISS": -15.6, "HSE06, relaxed": -14.1}, "standard_deviation": {"r²SCAN": 1.2, "HSE06": 1.2, "DD-PBE0": 2.9, "HISS": 2.3, "HSE06, relaxed": 1.3}}, "log10 of D at the edge, in cm²/s, at 300 °C": {"cells": 8, "mean": {"r²SCAN": -11.7, "HSE06": -11.9, "DD-PBE0": -12.6, "HISS": -13.1, "HSE06, relaxed": -11.9}, "standard_deviation": {"r²SCAN": 1.0, "HSE06": 1.0, "DD-PBE0": 2.3, "HISS": 1.8, "HSE06, relaxed": 1.0}}, "log10 of D at the edge, in cm²/s, at 400 °C": {"cells": 8, "mean": {"r²SCAN": -10.2, "HSE06": -10.4, "DD-PBE0": -11.0, "HISS": -11.3, "HSE06, relaxed": -10.4}, "standard_deviation": {"r²SCAN": 0.9, "HSE06": 0.8, "DD-PBE0": 2.0, "HISS": 1.5, "HSE06, relaxed": 0.9}}, "r²SCAN's_energy_at_charge_+1,_over_its_cell's_mean,_by_the_metals_about_the_O_eV": {"In2Zn": "-0.46, with a standard deviation of 0.34 over 22 sites", "GaZn2": "-0.24, with a standard deviation of 0.23 over 13 sites", "In3": "-0.22, with a standard deviation of 0.31 over 27 sites", "InGaZn": "-0.19, with a standard deviation of 0.34 over 84 sites", "In2Ga": "-0.08, with a standard deviation of 0.31 over 121 sites", "In2Zn2": "-0.07, with a standard deviation of 0.37 over 13 sites", "In3Zn": "-0.01, with a standard deviation of 0.35 over 37 sites", "Ga2Zn": "0.01, with a standard deviation of 0.38 over 46 sites", "InGaZn2": "0.03, with a standard deviation of 0.38 over 37 sites", "InGa2": "0.07, with a standard deviation of 0.34 over 112 sites", "In2GaZn": "0.11, with a standard deviation of 0.38 over 71 sites", "Ga3": "0.15, with a standard deviation of 0.44 over 27 sites", "In3Ga": "0.18, with a standard deviation of 0.34 over 47 sites", "InGa2Zn": "0.22, with a standard deviation of 0.39 over 40 sites", "In4": "0.22, with a standard deviation of 0.40 over 18 sites", "In2Ga2": "0.23, with a standard deviation of 0.41 over 26 sites"}}